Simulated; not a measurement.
{"what": "Modifying a surface, as before an etch: 2 N replaced by 3 O, on bare β-Si₃N₄(10-10)", "coverage": "2 exchanges in the cell, which is 1.5 per nm², or 1/3 for each (1×1) cell of the unreconstructed face", "series": "The coverage changes, through 1, 2, 3, 4, 6 and 8 in the cell.", "method": "Plane-wave PAW DFT in our DFT code, with a smooth cutoff centred on 570 eV, a Γ-centred 2×2 mesh, a dipole correction, and Gaussian smearing of 0.02 eV, extrapolated to zero. Slabs and gases were relaxed in r²SCAN+rVV10. RPBE, rev-vdW-DF2 and HSE06 are single points on the r²SCAN+rVV10 structures and lattice, and of those only rev-vdW-DF2 has dispersion. The cell keeps the untreated lattice, so a modified layer can be strained. Energies have no zero-point, thermal or spin–orbit terms, and none is a barrier. Each slab's energy had a search for lower electronic states, spin-polarised ones included (a lighter one in HSE06). Each gas is the lowest of a few shapes, in each functional's own lowest spin, which needn't be the measured ground state.", "starting_surface": "H₁₂N₄₈Si₃₆, over 132.4 Å². The slab was cut from the bulk crystal, with six planes of Si. Its lowest layers are held at the bulk's places, and their cut bonds are capped with H. Its top was annealed with the learned potential PET-MAD-S 1.6, and r²SCAN+rVV10 then chose among several forms. This is the cleaved face, on which half of the threefold Si atoms have sunk towards a fourth N. It has states in the gap.", "search": "Basin hopping with short anneals, on the learned potentials PET-MAD-XS and PET-MAD-S (1.6), which have no spin, tried 7,491 structures, with the added atoms on the surface, in its bonds and beneath it. From the lowest, 200 more were tried on another learned potential. The surface's own atoms could move, but none was added or lost beyond the exchange, which fixes only the net composition. A structure didn't count if a molecule had come off, if two like added atoms had bonded, if one lay among the held atoms, or if it stood over 6 Å above the starting top. DFT calculated 17 of them and relaxed 7, with PET-MAD-S choosing the optimiser's steps. The lowest in this cell needn't be the real surface's form, nor one that it can reach.", "known_errors": "This surface's values haven't been checked against measurements. On elemental metals, r²SCAN+rVV10 overbound 14 measured adatoms by a mean 12% of their bonds (0.41 eV), and RPBE erred by 5%. Against nine measured enthalpies of reactions among main-group gases, the bare electronic energies were off by a mean 2% (0.16 eV) in r²SCAN+rVV10, 8% in RPBE, 5% in rev-vdW-DF2 and 2% in HSE06. Against four of tungsten's fluorides, which also lack spin–orbit coupling, r²SCAN+rVV10 overbound by a mean 7% (0.9 eV). Removal energies haven't been checked against measurements, and aren't etch rates. They can jump by several eV between coverages, with how well the hole heals. Of about 1,600 whose remaining atoms another calculation also reached, a fifth were over 10% lower with the rest in its lowest known form. RPBE's removal energies can be far below the others'. In one test each on Si, TiN and HfO₂, relaxing the slabs in RPBE at its own volume raised them by 1, 5 and 19% (up to 0.65 eV), which closed under a fifth of that difference. A second search, twice as hard and from another seed, ended over 0.05 eV a cell above or below the first in 3 of 78 plain overlayers, and in 33 of 76 rebuilt layers. Those 33 differed by a median 3% of the mean reaction energy (0.04 eV), and four by over 10%. On the same structures and one k-point, VASP differed from our DFT code by a mean 0.7% in both 173 reaction energies (0.01 eV) and 100 removal energies (0.03 eV). Lower structures can still have been missed. A rebuilt layer's shift of levels depends on the structure that its search ended in, which all the methods share. In 76 such layers a second search moved it by a mean 22% (0.24 eV) in r²SCAN+rVV10, and by up to 2 eV, with a change of sign. It moved 78 plain overlayers' shifts by a mean 4%, and seven of those by 0.05 to 0.5 eV.", "lowest_structure_in_r²SCAN+rVV10": "Back bonds broken in the cell, besides those of the atoms that were exchanged: 3. Added atoms that lie beneath a neighbour: 0.", "reaction_energies_eV (negative is downhill)": [{"reaction": "2 N(surface) + 3 H₂O(g) → 3 O(surface) + 2 NH₃(g)", "mean_from_the_starting_surface": {"r²SCAN+rVV10": -7.39, "RPBE": -6.72, "rev-vdW-DF2": -6.96, "HSE06": -7.14}, "methods_on_its_sign": "they agree", "mean_from_1_to_2_in_the_cell": {"r²SCAN+rVV10": -7.54, "RPBE": -6.92, "rev-vdW-DF2": -7.14, "HSE06": -7.3}}, {"reaction": "2 N(surface) + 3/2 O₂(g) → 3 O(surface) + N₂(g)", "mean_from_the_starting_surface": {"r²SCAN+rVV10": -12.85, "RPBE": -12.19, "rev-vdW-DF2": -12.55, "HSE06": -12.77}, "methods_on_its_sign": "they agree"}], "the_modified_layer": {"about": "All in r²SCAN+rVV10, as means over each group. For the surface's own atoms, two numbers are the values before and after the modification. Bonds are judged by distance. A back bond joins two of the starting surface's atoms, other than H and terminal groups, and counts as broken once it's 25% longer or another atom has gone into it. ICOHP (more negative for a stronger covalent bond, and not a bond energy) and the bond order ICOBI come from our DFT code's own, still provisional projection, and compare only between bonds of the same elements. Bader's charges are left out where their basins are in doubt. Löwdin's depend on the projection, and show only trends.", "added_atoms": [{"atoms": "6 O, bonded to 2 Si", "height_over_those_Å": 0.9, "Bader_charge_e": -1.66, "Löwdin_charge_e": -0.79, "O–Si": {"length_Å": 1.661, "range_Å": [1.63, 1.73], "ICOHP_eV": -8.38, "ICOBI": 0.74}}], "lowest_and_highest_added_atom_over_the_starting_top_Å": [-0.18, 1.49], "mean_distance_to_the_nearest_like_added_atom_Å": {"O": 3.24}, "the_surface's_atoms": [{"atoms": "12 Si, bonded to 1 O of the added atoms", "rise_Å": 0.16, "Bader_charge_e": [3.16, 3.23], "change_of_Löwdin_charge_e": 0.1, "back_bonds_an_atom": {"before": 3.8, "kept": 3.0, "broken": 0.2, "lost_in_the_exchange": 0.7}, "kept_back_bonds": {"to": "N", "length_Å": [1.747, 1.738], "ICOHP_eV": [-7.81, -8.05], "ICOBI": [0.766, 0.786]}}], "broken_back_bonds_in_the_cell": 3}, "levels_eV": {"about": "The edges are the highest filled and lowest empty levels on the mesh, from the vacuum over the top face. The whole slab's are often states of its untreated back, so the upper half's take only levels with a third or more of their weight above about the starting slab's middle, and can jump by 1 eV or more as a level crosses that share. They are a thin slab's, which may be surface states, and aren't the bulk's ionisation energy or electron affinity.", "edges": {"r²SCAN+rVV10": {"before": {"whole_slab": [-5.14, -3.24], "upper_half": [-5.14, -3.24]}, "after": {"whole_slab": [-6.17, -3.2], "upper_half": [-6.17, -3.2]}}, "HSE06": {"before": {"whole_slab": [-5.7, -2.94], "upper_half": [-5.7, -2.94]}, "after": {"whole_slab": [-6.77, -2.95], "upper_half": [-6.77, -2.95]}}}, "rise_of_the_vacuum_level_over_the_held_atoms'_potential": {"r²SCAN+rVV10": -0.39, "RPBE": -0.34, "rev-vdW-DF2": -0.35, "HSE06": -0.4}}, "other_structures": {"others_that_r²SCAN+rVV10_relaxed_to_within_0.01_to_0.2_eV_a_cell": 3}, "structure": {"about": "Relaxed in r²SCAN+rVV10, in Cartesian Å, and without its 36 deepest atoms.", "cell": [[11.558, 0.0, 0.0], [-1.572, 11.451, 0.0], [0.0, 0.0, 26.0]], "added": ["O 8.83 2.37 9.87", "O 2.26 8.09 9.87", "O 6.90 9.05 8.23", "O 1.91 3.32 8.23", "O 4.72 10.85 8.20", "O -0.27 5.13 8.20"], "others": ["Si 3.26 7.39 8.68", "Si 9.82 1.66 8.68", "Si 1.41 8.98 8.66", "Si 7.97 3.26 8.66", "N 5.01 6.97 8.42", "N 0.02 1.25 8.42", "N 0.74 10.62 8.40", "N 7.31 4.90 8.40", "N 4.05 1.42 8.40", "N 9.04 7.14 8.40", "Si -0.88 11.12 8.30", "Si 5.69 5.39 8.30", "N 8.91 0.27 8.21", "N 2.35 6.00 8.21", "N 6.73 2.18 8.20", "N 0.17 7.90 8.20", "N 4.58 4.17 8.15", "N 9.57 9.89 8.15", "Si 5.08 2.49 7.73", "Si 10.07 8.21 7.73", "N 2.84 8.75 7.72", "N 9.41 3.03 7.72", "Si 7.27 0.61 7.71", "Si 0.70 6.34 7.71", "Si 7.92 10.20 7.68", "Si 2.92 4.47 7.68", "Si 3.29 0.39 7.40", "Si 8.28 6.11 7.40", "Si 6.02 8.02 7.34", "Si 1.03 2.29 7.34", "Si 3.86 9.94 7.14", "Si 10.43 4.21 7.14", "N 1.99 1.15 6.43", "N 6.98 6.88 6.43", "N 2.75 10.94 6.32", "N 9.31 5.22 6.32", "N 5.03 8.97 6.32", "N 0.03 3.24 6.32", "N 7.25 0.59 5.96", "N 0.69 6.31 5.96", "N 5.07 2.52 5.95", "N 10.07 8.25 5.95", "N 7.88 10.14 5.95", "N 2.88 4.42 5.95", "Si 6.14 1.52 5.00", "Si 6.75 11.06 5.00", "Si 3.95 3.42 5.00", "Si 8.94 9.15 5.00", "Si -0.43 7.24 5.00", "Si 1.76 5.33 5.00", "Si 2.61 10.73 4.63", "Si 4.80 8.82 4.63", "Si 2.00 1.19 4.63", "Si 6.99 6.91 4.63", "Si 9.18 5.00 4.63", "Si -0.19 3.10 4.63"]}, "run_times": ["r²SCAN+rVV10 relaxation of the starting surface in our DFT code, with other functionals' single points (96 atoms): 328 s on 16 vCPUs (AMD EPYC).", "r²SCAN+rVV10 relaxations of a gas in our DFT code, with other functionals' single points, 4 runs (2 to 4 atoms): 56 to 800 s each on 8 vCPUs (AMD EPYC).", "relaxations with the treatment undone, on the learned potential PET-MAD-S (1.6): 167 s on 16 vCPUs (Intel Xeon).", "HSE06 single points in our DFT code, from r²SCAN+rVV10's states, 2 runs (96 to 98 atoms): 385 to 635 s each on 32 vCPUs (Intel Xeon).", "basin hopping on the learned potentials PET-MAD-XS and PET-MAD-S (1.6), 2 runs (98 atoms): 1,255 to 1,352 s each on 16 vCPUs (AMD EPYC, Intel Xeon).", "random changes to structures, with no calculation: 7 s on 4 vCPUs (AMD EPYC).", "relaxations with a learned potential, and not DFT (98 atoms): 17 s on one shared H100.", "r²SCAN+rVV10 relaxations of a coverage's candidates in our DFT code, with other functionals' single points (98 atoms): 2,165 s on 16 vCPUs (Intel Xeon)."]}